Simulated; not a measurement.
{"formula": "VW14Mo", "space_group": "Cmmm", "property": "relaxed structure and formation energy", "method": {"name": "r²SCAN", "program": "dft", "known_error": "On alloys and other crystals with few anions or none in our tests, it missed measured formation enthalpies by 0.05 eV per atom and volumes by 1.5% on average. Its competing phases and elements may have used any of our builds. Put on one zero, their energies agreed within 0.13 meV per atom in nine of ten, but about one magnetic run in fifty ended in another state."}, "notes": ["A learned potential took the relaxation's first steps, and DFT finished it. No distortion of lower symmetry was looked for, except any that an order of spins or orbitals brings, so the crystal may be unstable against one.", "The values with spin–orbit coupling rest on a further run, with no atom moved. All the others leave it out.", "The hull is built from a list of measured and predicted phases of these elements, in the same method. Most of those were relaxed by a learned potential and then loosely by DFT, which in a few left the potential's cell as it was.", "In our tests the cohesive energies of 22 transition metals missed by 0.4 eV per atom on average, and a compound carries its elements' errors in proportion.", "The states at the Fermi level are averaged over about 0.1 eV.", "A label such as W1 counts that element's sites, in the structure's order.", "The formation energy is relative to bcc V, bcc W and bcc Mo.", "Our list of phases has no other structure of this formula, so none was compared."], "values": {"formation_energy_eV_per_atom": -0.029, "energy_above_hull_meV_per_atom": 0, "cohesive_energy_eV_per_atom": 7.64, "band_gap_eV": 0.0, "states_at_fermi_level_per_eV_per_atom": 0.35, "unenhanced_sommerfeld_coefficient_mJ_per_K2_per_mol_of_atoms": 0.83, "density_g_per_cm3": 17.96, "volume_Å3_per_atom": 15.72, "magnetic_order": "none", "formation_energy_with_spin_orbit_eV_per_atom": -0.028, "band_gap_with_spin_orbit_eV": 0.0, "states_at_fermi_level_with_spin_orbit_per_eV_per_atom": 0.35, "dimensions_of_bonding": 3, "is_polar": false, "nearest_neighbours_Å": {"V–W": 2.71, "W–Mo": 2.72, "W–W": 2.72}, "neighbours": {"V": "12 W (4 at 2.71, 4 at 2.73 and 4 at 3.14 Å) and 2 Mo at 3.16 Å", "W1, W2 and W4": "14 W (8 at 2.73 to 2.75 and 6 at 3.16 to 3.17 Å)", "W3": "10 W (4 at 2.72, 4 at 3.14 and 2 at 3.16 Å), 2 V at 2.73 Å and 2 Mo at 2.73 Å", "W5": "12 W (8 at 2.72 to 2.74 and 4 at 3.16 to 3.17 Å), 1 V at 3.14 Å and 1 Mo at 3.15 Å", "W6": "1 V at 2.71 Å, 1 Mo at 2.72 Å and 12 W (6 at 2.72 to 2.75 and 6 at 3.14 to 3.17 Å)", "Mo": "12 W (4 at 2.72, 4 at 2.73 and 4 at 3.15 Å) and 2 V at 3.16 Å"}, "lowest_mixture_of_other_formulas": [{"formula": "W7Mo", "space_group": "R-3m", "share_of_atoms": 0.5, "formation_energy_eV_per_atom": -0.003, "structure_is_from": "Alexandria"}, {"formula": "VW7", "space_group": "P4/mmm", "share_of_atoms": 0.5, "formation_energy_eV_per_atom": -0.056, "structure_is_from": "OQMD"}], "energy_above_that_mixture_meV_per_atom": 0}, "structure": {"cell": {"a": 6.313, "b": 8.933, "c": 8.922}, "sites": [["V", "2a", 0, 0, 0], ["W", "2c", 0.5, 0, 0.5], ["W", "2d", 0, 0, 0.5], ["W", "4e", 0.25, 0.25, 0], ["W", "4f", 0.25, 0.25, 0.5], ["W", "8n", 0, 0.2493, 0.2487], ["W", "8o", 0.2488, 0, 0.248], ["Mo", "2b", 0.5, 0, 0]], "relaxed_in": "r²SCAN", "before_relaxation": {"source": "a calculated one from the Alexandria database", "space_group": "Cmmm", "cell": {"a": 6.368, "b": 8.959, "c": 8.984}, "sites": [["V", "2a", 0, 0, 0], ["W", "2c", 0.5, 0, 0.5], ["W", "2d", 0, 0, 0.5], ["W", "4e", 0.25, 0.25, 0], ["W", "4f", 0.25, 0.25, 0.5], ["W", "8n", 0, 0.2493, 0.2487], ["W", "8o", 0.2487, 0, 0.2479], ["Mo", "2b", 0.5, 0, 0]]}}, "notes_on_the_results": {"notes": ["The relaxed crystal is itself among the listed phases, one from Alexandria.", "No lower state came from starting with parallel or opposed spins."]}, "run_times": {"relaxation_and_ground_state": ["The learned potential PET-OMat, first guess at the structure, which DFT may not use (16 atoms): 11 s on 4 vCPUs (AMD EPYC).", "r²SCAN single point, 3 runs (16 atoms): from 17 s (128 k-points, light settings) to 27 s (48 k-points, spin-polarised) on 4 vCPUs (AMD EPYC), summing to 62 s.", "r²SCAN single point, 8 runs: from 11 s (16 atoms, 144 k-points, spin-polarised, light settings) to 30 s (32 atoms, 64 k-points, spin-polarised, light settings) on 16 vCPUs (AMD EPYC), summing to 2.8 min.", "r²SCAN relaxation, 2 runs (16 atoms): 10 s (144 k-points, 4 steps) and 55 s (864 k-points, 6 steps) on 16 vCPUs (AMD EPYC).", "r²SCAN single point with band energies (16 atoms, 245 k-points, bands at 154 k-points): 23 s on 16 vCPUs (AMD EPYC).", "r²SCAN single point with density of states (16 atoms, 108 k-points, 864-point k-mesh for the density of states): 17 s on 16 vCPUs (AMD EPYC).", "r²SCAN+SOC single point with density of states (16 atoms, 108 k-points, 864-point k-mesh for the density of states): 56 s on 16 vCPUs (AMD EPYC).", "Together these used 93 vCPU-minutes."]}}